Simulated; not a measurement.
{"formula": "Ba6TeSe3S2", "space_group": "C2/m", "property": "band gap under pressure", "method": {"name": "r²SCAN+rVV10, from cells of slightly less and more volume with the shape and atoms relaxed, at 0 K", "program": "dft", "known_error": "In our tests of r²SCAN on nine mostly stiff crystals without moments, the gap's dE/d ln V was on average 1.0 eV from the measured one and its dE/dP 7 meV per GPa, though a soft crystal's error per GPa can be many times that."}, "notes": ["The slopes leave out spin–orbit coupling, which can change them.", "The remaining notes are on the crystal's structure and ground state.", "The gap in r²SCAN+rVV10 is typically 20 to 30% too narrow, by our tests.", "With spin–orbit coupling a gap in r²SCAN+rVV10 is usually too narrow, so it needn't be nearer the real one than the gap without."], "structure": {"cell": {"a": 20.36, "b": 4.671, "c": 9.36, "beta": 103.25}, "sites": [["Ba", "4i", 0.1692, 0, 0.5786], ["Ba", "4i", 0.1714, 0, 0.0923], ["Ba", "4i", 0.4971, 0, 0.7367], ["Te", "2a", 0, 0, 0], ["Se", "2c", 0, 0, 0.5], ["Se", "4i", 0.3349, 0, 0.169], ["S", "4i", 0.3315, 0, 0.6632]], "relaxed_in": "r²SCAN+rVV10", "starting_structure": "a calculated one from the Alexandria database"}, "values": {"gap_slope_with_pressure_meV_per_GPa": -57.7, "gap_slope_with_log_volume_eV": 2.33, "least_direct_gap_slope_with_log_volume_eV": 2.35, "hydrostatic_bulk_modulus_GPa": 40.3}, "ground_state": {"method": "r²SCAN+rVV10", "program": "dft", "energy_above_hull_meV_per_atom": 25, "band_gap_eV": 2.07, "band_gap_with_spin_orbit_eV": 1.89, "magnetic_order": "none"}, "notes_on_the_results": {"notes": ["With 2% less and more volume (steps of 0.02 in ln V), and the shape and atoms relaxed, the pressure changes by +0.84 and −0.77 GPa, which is a bulk modulus of 40.3 GPa. Each 1% of volume changes a by 0.34%, b by 0.33% and c by 0.33%, and the angles too.", "The r²SCAN+rVV10 gap changes by −48 meV when squeezed and by +45 meV when stretched, so dE/d ln V is 2.33 eV and dE/dP is −57.7 meV per GPa.", "The least direct gap changes by −49 meV when squeezed and by +45 meV when stretched, so its dE/d ln V is 2.35 eV and its dE/dP is −58.3 meV per GPa."]}, "run_times": {"this_property": ["r²SCAN+rVV10 relaxation in a fixed cell, 7 runs (12 atoms, 96 k-points): from 13 s (1 step) to 31 s (3 steps) on 16 vCPUs, summing to 2.7 min.", "r²SCAN+rVV10 single point with band energies, 3 runs (12 atoms, 25 k-points): from 15 s (bands at 26 k-points) to 22 s (bands at 33 k-points) on 16 vCPUs (Intel Xeon), summing to 53 s.", "Together these used 57 vCPU-minutes."]}}